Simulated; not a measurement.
{"formula": "Al2GeSe", "space_group": "I-42d", "property": "shifts of the vibrations at Γ with pressure", "method": {"name": "harmonic modes at Γ, from force constants by perturbation theory in r²SCAN, in cells with 2% less and more volume, with the shape and atoms relaxed", "program": "The DFT code, with our own scripts for the modes and their slopes", "known_error": "In our tests on 14 insulators without moments, half of 62 measured slopes, all under 10 cm⁻¹ per GPa, were met within 0.4, and nine in ten within 1.1."}, "notes": ["A Grüneisen parameter is −d ln ν/d ln V, and a slope is that times the frequency over the bulk modulus, both at zero pressure and 0 K.", "In our tests, two codes' Grüneisen parameters differed by up to 0.15 for lines above 170 cm⁻¹, and mostly by up to 0.4 for those from 90 to 150, and none under 90 was compared. For a line near 90 cm⁻¹ that pressure softens fast, they were −5.9 and −4.4.", "Polar modes are taken at their transverse frequencies.", "The remaining notes are on the crystal's structure and ground state.", "The gap in r²SCAN is typically 20 to 30% too narrow, by our tests."], "structure": {"cell": {"a": 5.723, "c": 11.576}, "sites": [["Al", "8d", 0.2317, 0.25, 0.125], ["Ge", "4a", 0, 0, 0], ["Se", "4b", 0, 0, 0.5]], "relaxed_in": "r²SCAN", "starting_structure": "a calculated one from the Alexandria database"}, "values": {"highest_mode_slope_cm-1_per_GPa": 6.3, "highest_mode_gruneisen_parameter": 1.0, "least_gruneisen_parameter_of_modes_from_50_cm-1": -1.4, "modes": [{"frequency_cm-1": 94, "symmetry": "E", "allowed_in": "Raman and infrared", "gruneisen_parameter": -1.4, "slope_cm-1_per_GPa": -2.1, "kinetic_energy_and_motion": "Ge 38%, Se 32%, Al 29%"}, {"frequency_cm-1": 119, "symmetry": "E", "allowed_in": "Raman and infrared", "gruneisen_parameter": -0.5, "slope_cm-1_per_GPa": -0.9, "kinetic_energy_and_motion": "Ge 37%, Al 35%, Se 28%"}, {"frequency_cm-1": 128, "symmetry": "B2", "allowed_in": "Raman and infrared", "gruneisen_parameter": -0.3, "slope_cm-1_per_GPa": -0.5, "kinetic_energy_and_motion": "Ge 41%, Se 39%, Al 20%"}, {"frequency_cm-1": 129, "symmetry": "B1", "allowed_in": "Raman", "gruneisen_parameter": -0.4, "slope_cm-1_per_GPa": -0.8, "kinetic_energy_and_motion": "Se 45%, Ge 33%, Al 21%"}, {"frequency_cm-1": 171, "symmetry": "E", "allowed_in": "Raman and infrared", "gruneisen_parameter": 1.65, "slope_cm-1_per_GPa": 4.5, "kinetic_energy_and_motion": "Se 60%, Ge 36%"}, {"frequency_cm-1": 180, "symmetry": "B1", "allowed_in": "Raman", "gruneisen_parameter": 1.73, "slope_cm-1_per_GPa": 5.0, "kinetic_energy_and_motion": "Se 54%, Ge 36%"}, {"frequency_cm-1": 236, "symmetry": "E", "allowed_in": "Raman and infrared", "gruneisen_parameter": 2.5, "slope_cm-1_per_GPa": 9.4, "kinetic_energy_and_motion": "Al 63%, Se 35%; stretches Al–Se"}, {"frequency_cm-1": 242, "symmetry": "B2", "allowed_in": "Raman and infrared", "gruneisen_parameter": 2.23, "slope_cm-1_per_GPa": 8.6, "kinetic_energy_and_motion": "Al 78%, Se 22%; stretches Al–Se"}, {"frequency_cm-1": 306, "symmetry": "A2", "allowed_in": "neither Raman nor infrared", "gruneisen_parameter": 1.17, "slope_cm-1_per_GPa": 5.7, "kinetic_energy_and_motion": "Al 100%; stretches Al–Se"}, {"frequency_cm-1": 310, "symmetry": "A1", "allowed_in": "Raman", "gruneisen_parameter": 1.11, "slope_cm-1_per_GPa": 5.4, "kinetic_energy_and_motion": "Al 100%; stretches Al–Se and Al–Ge"}, {"frequency_cm-1": 311, "symmetry": "B1", "allowed_in": "Raman", "gruneisen_parameter": 1.51, "slope_cm-1_per_GPa": 7.5, "kinetic_energy_and_motion": "Al 68%, Ge 31%; stretches Al–Ge"}, {"frequency_cm-1": 313, "symmetry": "E", "allowed_in": "Raman and infrared", "gruneisen_parameter": 1.42, "slope_cm-1_per_GPa": 7.1, "kinetic_energy_and_motion": "Al 69%, Ge 27%; stretches Al–Ge and Al–Se"}, {"frequency_cm-1": 380, "symmetry": "E", "allowed_in": "Raman and infrared", "gruneisen_parameter": 1.09, "slope_cm-1_per_GPa": 6.6, "kinetic_energy_and_motion": "Al 75%, Ge 25%; stretches Al–Ge"}, {"frequency_cm-1": 386, "symmetry": "A2", "allowed_in": "neither Raman nor infrared", "gruneisen_parameter": 0.9, "slope_cm-1_per_GPa": 5.5, "kinetic_energy_and_motion": "Al 100%; stretches Al–Ge"}, {"frequency_cm-1": 395, "symmetry": "B2", "allowed_in": "Raman and infrared", "gruneisen_parameter": 1.0, "slope_cm-1_per_GPa": 6.3, "kinetic_energy_and_motion": "Al 76%, Ge 24%; stretches Al–Ge"}], "bulk_modulus_GPa": 63, "percent_change_of_axes_for_1_percent_of_volume": {"a": 0.34, "c": 0.31}}, "ground_state": {"method": "r²SCAN", "program": "dft", "energy_above_hull_meV_per_atom": 13, "magnetic_order": "none"}, "notes_on_the_results": {"notes": ["A separate calculation of its harmonic spectrum, by frozen waves, found no imaginary mode at its own wavevectors."]}, "run_times": {"this_property": ["r²SCAN relaxation in a fixed cell, 5 runs (8 atoms, 200 k-points): from 12 s (1 step) to 34 s (3 steps) on 4 vCPUs (AMD EPYC), summing to 1.9 min.", "r²SCAN DFPT Γ-point phonons with their ground state, 3 runs (8 atoms, 75 k-points): 14 to 16 s each on 16 vCPUs (AMD EPYC), summing to 44 s.", "Together these used 19 vCPU-minutes."]}}